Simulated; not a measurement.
{"material": "amorphous TiO₂", "defect": "Br in place of O", "method": "These results are calculated by density functional theory, in the hybrid HSE06 unless a key names another functional. The film is modelled by 6 periodic cells, with no surface, which were chosen from 8 for a low energy and a wide gap. First the learned potential PET-MAD-S 1.6 quenched them from the melt at about 50 K/ps, with springs to keep hot anions from pairing. r²SCAN then aged each by keeping whichever of over 100 local disturbances lowered it, and r²SCAN+rVV10 relaxed it to zero stress. Plain r²SCAN then relaxed its atoms once more. Each site is a random O atom of a cell. The film only relaxes about the defect, and isn't melted or annealed with it, so an impurity that was there during growth may be bonded otherwise. Our plane-wave PAW DFT code relaxed each charge at fixed volume and spin, first in r²SCAN (500 eV) from distorted starts and from the neighbouring charges' structures, and then in HSE06 (450 eV) from the best of those, at Γ. Spin–orbit coupling and zero-point motion are left out. Charged cells have Kumagai and Oba's correction, and vertical levels that of Gake et al., both in our own code, with the film's dielectric constants from perturbation theory in r²SCAN, at Γ in one to three of its cells.", "known_error": "In our tests, mostly on vacancies, H and main-group guests in oxides and nitrides, a site's thermodynamic level in HSE06 moved by 0.05 eV in VASP at the same structures (root mean square), by 0.2 in a cell four times as large, and by 0.2 with 60% more starts, which moved a mean of six sites by 0.1. Most hardly moved, and a few by 1 eV or more. Those starts moved HSE06's vertical levels by 0.4 eV, and formation energies in both HSE06 and r²SCAN by 0.2, apart from two sites in Si₃N₄. Where we compared them, HSE06's gaps of such cells lay from about 1.5 eV under measured ones (SiO₂ and AlN) to about 1 over (Nb₂O₅), so whether a level near an edge is in a real film's gap isn't settled.", "check_against_measurements": "In HSE06, eleven vertical levels in amorphous oxides were 0.9 eV from measured absorption, photoemission and detrapping energies (root mean square), which misses our bar of 0.6, though an absorption also has the attraction that these leave out. The error in a change was 1.2 eV, against 2.1 for predicting none. HSE06's thermodynamic levels in two silicate glasses failed against redox potentials in melts: under 80% of pairs were in order, and changes were worse than predicting none. A melt compensates each charge and these cells don't, and the errors follow the defect's charge, by about 1 eV for each unit.", "definitions": "A level is the Fermi level at which two relaxed charges are equal in energy, whatever barrier lies between them. A vertical level keeps the atoms of its first charge, and has no attraction between electron and hole. Each method's edges are its own highest filled and lowest empty levels of the same cell with nothing added. They can be tail states, and they and the film's own traps can lie on the miscoordinated atoms that a fast quench leaves. U is the level at which a charge gains an electron less that at which it loses one. It is given only at sites where every carrier is on or beside the defect, so its mean needn't be the difference of the mean levels. A carrier counts as spread if under about half of it lies in a sphere of 15 atoms' volume. So small a cell can't hold a shallow, hydrogen-like state. A state with no unpaired electron is spin-restricted. Each method has its own state of each charge, which is the lowest that it found, except that one with a spread carrier has to be 0.7 eV lower to count, and one with a carrier trapped elsewhere 0.5 eV. Charges that weren't tried can be lower, as the film itself can trap further carriers. A bond is any contact within 0.45 Å of the covalent radii's sum that no third atom bridges at over 80°. Formation energies have the Fermi level at the method's own valence edge, and exchange atoms with solid Br₂ and O₂ molecules. They leave out what the glass itself gained, where undoing the defect shows a gain.", "charges_tried": ["+1", "0", "−1"], "sites": 6, "levels": [{"charges": "+1/0", "above_valence_edge_in_hse06_ev": {"mean": 3.48, "standard_deviation": 0.17, "sites": 6}, "below_conduction_edge_in_hse06_ev": {"mean": 0.76, "standard_deviation": 0.17, "sites": 6}, "above_valence_edge_by_site_in_hse06_ev": [3.65, 3.69, 3.27, 3.36, 3.37, 3.52], "above_valence_edge_in_r2scan_ev": {"mean": 2.78, "standard_deviation": 0.1, "sites": 6}, "notes_on_hse06": ["At all 6 sites the spin changes on the atoms beside the Br, and hardly on the Br itself."]}, {"charges": "0/−1", "above_valence_edge_in_hse06_ev": {"mean": 3.48, "standard_deviation": 0.12, "sites": 6}, "below_conduction_edge_in_hse06_ev": {"mean": 0.76, "standard_deviation": 0.12, "sites": 6}, "above_valence_edge_by_site_in_hse06_ev": [3.39, 3.66, 3.44, 3.37, 3.59, 3.44], "above_valence_edge_where_all_carriers_are_on_or_beside_the_defect_in_hse06_ev": {"mean": 3.51, "standard_deviation": 0.11, "sites": 2}, "above_valence_edge_in_r2scan_ev": {"mean": 2.94, "standard_deviation": 0.1, "sites": 5}, "notes_on_hse06": ["At 4 of the 6 sites a carrier lies mainly on the film's atoms beyond the defect's first neighbours at charge −1, in a trap that the film has anyway or that the defect made.", "At 2 of the 6 sites the spin changes on the atoms beside the Br, and hardly on the Br itself."]}, {"charges": "+1/−1", "above_valence_edge_in_hse06_ev": {"mean": 3.48, "standard_deviation": 0.12, "sites": 6}, "below_conduction_edge_in_hse06_ev": {"mean": 0.76, "standard_deviation": 0.12, "sites": 6}, "above_valence_edge_by_site_in_hse06_ev": [3.52, 3.68, 3.35, 3.37, 3.48, 3.48], "above_valence_edge_where_all_carriers_are_on_or_beside_the_defect_in_hse06_ev": {"mean": 3.42, "standard_deviation": 0.09, "sites": 2}, "above_valence_edge_in_r2scan_ev": {"mean": 2.87, "standard_deviation": 0.08, "sites": 5}, "notes_on_hse06": ["At 4 of the 6 sites a carrier lies mainly on the film's atoms beyond the defect's first neighbours at charge −1, in a trap that the film has anyway or that the defect made."]}], "vertical_levels": [{"from_charge": "+1", "to_charge": "0", "above_valence_edge_in_hse06_ev": {"mean": 4.05, "sites": 1}, "below_conduction_edge_in_hse06_ev": {"mean": 0.22, "sites": 1}, "above_valence_edge_by_site_in_hse06_ev": [null, null, 4.05, null, null, null], "notes_on_hse06": ["At 5 of the 6 sites there is no value, as a carrier lay away from the defect, the orbital nearest the gap wasn't the defect's, the changed state wasn't found on it, or a calculation failed. The mean leaves such sites out."]}, {"from_charge": "0", "to_charge": "+1", "above_valence_edge_in_hse06_ev": {"mean": 2.54, "standard_deviation": 0.13, "sites": 6}, "below_conduction_edge_in_hse06_ev": {"mean": 1.7, "standard_deviation": 0.12, "sites": 6}, "above_valence_edge_by_site_in_hse06_ev": [2.59, 2.76, 2.41, 2.44, 2.48, 2.56]}, {"from_charge": "−1", "to_charge": "0", "above_valence_edge_in_hse06_ev": {"mean": 2.58, "standard_deviation": 0.14, "sites": 2}, "below_conduction_edge_in_hse06_ev": {"mean": 1.66, "standard_deviation": 0.17, "sites": 2}, "above_valence_edge_by_site_in_hse06_ev": [null, null, 2.49, null, 2.68, null], "notes_on_hse06": ["At 4 of the 6 sites there is no value, as a carrier lay away from the defect, the orbital nearest the gap wasn't the defect's, the changed state wasn't found on it, or a calculation failed. The mean leaves such sites out."]}], "u_by_charge_in_hse06_ev": {"0": {"mean": 0.19, "standard_deviation": 0.03, "sites": 2}}, "states_in_hse06": [{"charge": "+1", "sites_where_it_is_the_lowest_of_the_charges_tried_somewhere_in_the_gap": 6, "sites_by_unpaired_electrons": {"0": 6}, "bonds_of_the_added_Br": {"Ti": {"mean_number": 3.3, "mean_length_angstrom": 2.68}}, "formation_energy_in_r2scan_ev": {"mean": 1.52, "standard_deviation": 0.7, "sites": 6}}, {"charge": "0", "sites_by_where_its_carriers_lie": {"on or beside the defect": 6}, "sites_where_it_is_the_lowest_of_the_charges_tried_somewhere_in_the_gap": 3, "sites_by_unpaired_electrons": {"1": 6}, "sites_by_element_with_most_spin": {"Ti": 6}, "spin_on_the_added_Br_where_the_state_has_unpaired_electrons": {"mean": 0.01, "standard_deviation": 0.0, "sites": 6}, "bonds_of_the_added_Br": {"Ti": {"mean_number": 3.5, "mean_length_angstrom": 2.69}}, "formation_energy_in_r2scan_ev": {"mean": 4.3, "standard_deviation": 0.61, "sites": 6}}, {"charge": "−1", "sites_by_where_its_carriers_lie": {"some trapped elsewhere in the film": 4, "on or beside the defect": 2}, "sites_where_it_is_the_lowest_of_the_charges_tried_somewhere_in_the_gap": 6, "sites_by_unpaired_electrons": {"2": 6}, "sites_by_element_with_most_spin": {"Ti": 6}, "the_guests_spin_and_bonds_are_of": "the 2 of these sites with no carrier elsewhere", "spin_on_the_added_Br_where_the_state_has_unpaired_electrons": {"mean": 0.02, "standard_deviation": 0.0, "sites": 2}, "bonds_of_the_added_Br": {"Ti": {"mean_number": 3.5, "mean_length_angstrom": 2.64}}, "formation_energy_in_r2scan_ev": {"mean": 7.1, "standard_deviation": 0.56, "sites": 5}}], "film": {"cells": 6, "atoms_in_a_cell": {"O": 72, "Ti": 36}, "atoms_of_all_its_cells_by_number_of_bonds_in_r2scan": {"O": {"2": 92, "3": 292, "4": 48}, "Ti": {"4": 3, "5": 57, "6": 137, "7": 19}}, "density_in_r2scan_rvv10_g_per_cm3": 3.85, "static_dielectric_constant_in_r2scan": 33.0, "electronic_dielectric_constant_in_r2scan": 5.6, "gap_in_hse06_ev": 4.24, "gap_in_r2scan_ev": 2.98, "cells_found_to_trap_one_hole_stably_with_nothing_added_in_hse06": "6 of 6", "level_of_that_hole_above_valence_edge_in_hse06_ev": {"mean": 1.12, "standard_deviation": 0.08, "sites": 6}, "cells_found_to_trap_one_electron_stably_with_nothing_added_in_hse06": "6 of 6", "level_of_that_electron_above_valence_edge_in_hse06_ev": {"mean": 3.54, "standard_deviation": 0.08, "sites": 6}}, "run_times": ["a batch of r²SCAN relaxations in our DFT code, 71 runs (108 atoms): 12 to 832 s each on 16 vCPUs (AMD EPYC).", "a batch of HSE06 relaxations in our DFT code, 34 runs (2 to 108 atoms): 22 to 1,229 s each on 16 vCPUs (AMD EPYC).", "a batch of HSE06 single points in our DFT code, 6 runs (108 atoms): 34 to 297 s each on 16 vCPUs (AMD EPYC)."]}